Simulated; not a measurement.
{"formula": "Ti2GaN", "space_group": "P6_3/mmc", "property": "relaxed structure and ground state", "method": {"name": "SCAN", "program": "VASP 6.6.1", "in_general": "The crystal is relaxed with density functional theory in VASP, a plane-wave PAW code, using SCAN, a meta-GGA functional, with spin. DFT starts from a learned potential's guess (PET-MAD or PET-OMat) where that lies near the starting structure, and from the starting structure too where the guess goes far. A few collinear magnetic orders are tried wherever a moment survives, and the relaxation keeps the starting symmetry unless such an order lowers it. All this is at 0 K, for perfectly ordered crystals, without zero-point energy, spin–orbit coupling, a Hubbard U or long-range dispersion forces. VASP gives the energies, forces and stresses, and our own optimiser moves the atoms and the cell, with the stress corrected for the finite cutoff."}, "structure": {"cell": {"a": 2.988, "c": 13.222}, "sites": [["Ti", "4f", "1/3", "2/3", 0.5872], ["Ga", "2c", "1/3", "2/3", 0.25], ["N", "2a", 0, 0, 0]], "relaxed_in": "SCAN", "starting_structure": "a calculated one from the Materials Project", "before_relaxation": {"space_group": "P6_3/mmc", "cell": {"a": 3.001, "c": 13.27}, "sites": [["Ti", "4f", "1/3", "2/3", 0.5872], ["Ga", "2c", "1/3", "2/3", 0.25], ["N", "2a", 0, 0, 0]]}}, "values": {"volume_Å3_per_atom": 12.78, "density_g_per_cm3": 5.83, "formation_energy_eV_per_atom": -1.348, "band_gap_eV": 0.0, "magnetic_order": "none"}, "notes_on_the_results": {"notes": ["Relaxed Ti₂GaN: space group P6_3/mmc, 8 atoms in the primitive cell, 12.78 Å³ per atom, 5.83 g/cm³", "Neighbours: Ti has 3 N at 2.07 Å, 3 Ga at 2.76 Å and 9 Ti (3 at 2.88 and 6 at 2.99 Å). Ga has 6 Ti at 2.76 Å and 6 Ga at 2.99 Å [anticuboctahedron]. N has 6 Ti at 2.07 Å [NTi₆ octahedron].", "Formation energy: −1.348 eV per atom, from ω-Ti (space group P6/mmm, ferrimagnetic in SCAN, unlike the real metal; SCAN puts this form 27 meV per atom lower than hcp Ti), α-Ga (space group Cmce) and N₂ molecules.", "Magnetism: no moments. No lower state came from starting with parallel spins.", "Band gap (SCAN): none, so it is a metal. The density of states at the Fermi level, averaged over about 0.1 eV, is 0.40 per eV per atom."]}, "run_times": {"this_calculation": ["VASP, SCAN single point, 4 runs (8 atoms): from 5.0 min (363 k-points, light settings) to 1.8 h (363 k-points, spin-polarised, light settings) on 4 vCPUs (AMD EPYC), summing to 2.2 h.", "The learned potential PET-OMat, finite-difference Hessian to precondition DFT's relaxation, 2 runs (8 atoms): 9 to 12 s each on 4 vCPUs (AMD EPYC).", "VASP, SCAN relaxation, 2 runs (8 atoms, 3 steps): 4.5 min (300 k-points) and 7.1 min (507 k-points) on 16 vCPUs.", "VASP, SCAN single point with band energies (8 atoms, 507 k-points, bands at 108 k-points): 4.5 min on 16 vCPUs (Intel Xeon).", "Together these used 13 vCPU-hours."]}}